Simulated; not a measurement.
{"formula": "GaP", "space_group": "F-43m", "property": "the elastic constants, and the bulk, shear and Young's moduli", "method": {"name": "small strains, starting from the crystal as relaxed in vdW-DF2", "program": "VASP 6.6.1", "run_in": "vdW-DF2", "as_run": ["VASP strained the relaxed crystal, in vdW-DF2."], "in_general": "The cell is strained slightly along each independent direction, its atoms are relaxed, and the elastic constants are read from the stresses, in the ground state's own method and magnetic order. The moduli are Hill's means for a dense polycrystal at 0 K. They say how a perfect crystal gives at first, and nothing of when it yields or breaks. Our DFT code, VASP or ABINIT gives the forces and stresses, and our own scripts fit the constants to them. Outside our DFT code they also relax the atoms, and they correct VASP's stress for its cutoff."}, "notes": ["VASP strained the relaxed crystal, in vdW-DF2."], "values": {"bulk_modulus_in_GPa": 61, "shear_modulus_in_GPa": 46, "Young's_modulus_in_GPa": 111}, "structure": {"cell": {"a": 5.633}, "sites": [["Ga", "4a", 0, 0, 0], ["P", "4c", 0.25, 0.25, 0.25]], "relaxed_in": "vdW-DF2", "starting_structure": "a measured one from the Crystallography Open Database"}, "notes_on_the_results": {"notes": ["Elastic constants in GPa (atoms relaxed under strains of about 1%): C₁₁ = 106, C₁₂ = 39.1, C₄₄ = 57.1.", "A polycrystal, by Hill's mean: bulk modulus 61.4 GPa, shear modulus 46.1 GPa, Young's modulus 111 GPa, Poisson's ratio 0.20."]}, "run_times": {"this_calculation": ["The learned potential PET-OMat, finite-difference Hessian to precondition DFT's relaxation, 2 runs (2 atoms): 11 s each on 4 vCPUs (AMD EPYC).", "VASP, vdW-DF2 relaxation in a fixed cell for the elastic constants, 2 runs (2 atoms, 11×11×11 k-mesh, 2 steps): 31 to 40 s each on 16 vCPUs (AMD EPYC).", "Together these used 20 vCPU-minutes."]}}